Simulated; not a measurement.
{"formula": "AlMoO3", "space_group": "P2_1/m", "property": "pair of antisites", "of": {"defect": "Al and Mo on each other's sites", "charge": 0}, "method": {"name": "r²SCAN+U (U = 2.7 eV on Mo) supercell, relaxed in a fixed cell", "program": "our DFT code", "known_error": "It wasn't checked against measurement; in our tests larger cells changed it by up to 0.52 eV, and may change it by more where the two atoms aren't neighbours or leave their sites."}, "notes": ["Two nearby atoms of unlike elements, from among Al and Mo, were exchanged in an antiferromagnetic supercell of 120 atoms that repeats every 10.2 Å, and all atoms were relaxed in the fixed cell.", "Only the neutral defect was calculated, though in a crystal with a gap a charged one may cost less.", "The remaining notes are on the crystal's structure and ground state.", "In r²SCAN+U, our DFT code puts Mo₂O₃, of which our lists have no measured sample, 0.2 eV per Mo below a mixture of Mo and MoO₂, with the metal at its fitted energy. VASP, whose U acts on other orbitals, puts it 0.1 eV above. So the energy of a reaction in which trivalent Mo changes its valence is unsure by a few tenths of an eV per Mo, which can bear on the energy above the hull.", "The gap in r²SCAN+U may be too narrow, but a U on Mo or W can also open a gap in a crystal that is really a metal.", "r²SCAN+U can choose the wrong magnetic order, or give one to a crystal that really has none."], "caution": "Some of these results are doubtful; see the notes after them.", "structure": {"cell": {"a": 5.122, "b": 3.305, "c": 7.214, "beta": 102.64}, "sites": [["Al", "2e", -0.0018, 0.25, 0.1674], ["Mo", "2e", 0.5034, 0.25, 0.6748], ["O", "2e", 0.261, 0.25, 0.391], ["O", "2e", 0.6933, 0.25, 0.2356], ["O", "2e", 0.8741, 0.25, 0.891]], "relaxed_in": "r²SCAN+U (U = 2.7 eV on Mo)", "starting_structure": "a calculated one from the Alexandria database"}, "values": {"energy_to_exchange_two_nearby_atoms_eV": 2.05}, "ground_state": {"method": "r²SCAN+U", "program": "our DFT code", "energy_above_hull_meV_per_atom": 89, "magnetic_order": "antiferromagnetic"}, "notes_on_the_results": {"notes": ["The cheapest pair is Al–Mo (3.45 Å), whose exchange takes 2.05 eV.", "The mean distance to the atoms that were nearest to each site goes from 1.83 to 2.05 Å with Mo on Al's site (4 O) and from 2.14 to 1.97 Å with Al on Mo's site (6 O, which end at 1.80 to 2.10 Å). The distances that shorten by 0.4 Å or more, to under 3.6 Å, are 2 O–O from 3.30 to 2.85 Å.", "The exchanged atoms' moments: Mo +1.5 μB, against −1.7 on its own site. Each is counted in a sphere whose size follows the atom's shortest bond, so part of a change can come from that. It has a net moment of 6.00 μB. The crystal's gap in r²SCAN+U is 3.44 eV, and the swap leaves 1.0 empty states in it, about 2.4 eV above the valence band.", "With a U, electrons can settle in several states. Those beside the swap weren't fully searched, and no start moved an electron between atoms, so a lower state may have been missed.", "A learned potential (PET-OMat) gave DFT its first guesses, and found no other low minimum by pushing the atoms around this pair, leaving aside any in which it goes back. Also relaxed: Al–Mo (3.05 Å), 0.13 eV higher.", "The remaining notes are on the crystal's structure and ground state.", "A U works against bonds between atoms of Mo or W, and favours moments in their place. In this crystal, atoms of Mo or W have moments, and their polyhedra share edges or faces. Not all such neighbours really bond. But if these do, their moments, their couplings and the gap may be false, and a form with shorter bonds may be more stable. An oxide may also seem much more stable than it is: of 36 with such moments, the U lowered the energy above the hull in 28, and by over 100 meV per atom in 11."]}, "run_times": {"this_property": ["The learned potential PET-OMat, relaxations of a supercell with an antisite pair (120 atoms, 2 defect positions): 50 s on 16 vCPUs (AMD EPYC).", "Our DFT code, r²SCAN+U relaxation in a fixed cell, 5 runs (120 atoms, 5 k-points, spin-polarised): from 78 s (5 steps) to 2.3 min (6 steps) on 16 vCPUs (AMD EPYC), summing to 8.7 min.", "Our DFT code, r²SCAN+U single point, 5 runs (spin-polarised): from 8 s (20 atoms, 72 k-points) to 2.0 min (120 atoms, 12 k-points) on 16 vCPUs, summing to 6.0 min.", "Our DFT code, r²SCAN+U single point (20 atoms, 30 k-points, spin-polarised): 13 s on 4 vCPUs (AMD EPYC).", "Together these used 4.2 vCPU-hours.", "Its runs, timed or not, include those on the perfect crystal."]}}